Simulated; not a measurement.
{"formula": "PrTbH2Cl4", "space_group": "P-6m2", "property": "effective masses", "method": {"name": "r²SCAN+rVV10 without spin–orbit coupling or phonons, as the bare bands' conductivity masses, averaged over each edge's carriers at 300 K", "program": "Our DFT code and BoltzTraP2 26.3.1"}, "notes": ["A carrier's mass is the harmonic mean over directions.", "The distance to the next band is the least at one k-point, among the states within 0.1 eV of the edge.", "Real 4f levels, which are left out, can lie within the gap, and then take the place of a band edge.", "Values are capped at 50 mₑ. A heavier mass is only rough, and the interpolation's noise can make it far too light.", "The remaining notes are on the crystal's structure and ground state.", "Pr and Tb are calculated as trivalent, with their 4f electrons held in the core, so those moments and levels are left out. Their PAW files are pslibrary's, regenerated with an added f projector that was set by agreement with VASP.", "The gap in r²SCAN+rVV10 is usually too narrow, but the 4f levels that are left out, above all Pr's and Tb's, can really lie inside a wide gap, and make the real one narrower still."], "caution": "Some of these results are doubtful; see the notes after them.", "values": {"electron_mass_mₑ": 3.1, "electron_masses_by_direction_mₑ": {"in the ab plane": 2.1, "along c": "over 50"}, "electron_density_of_states_mass_mₑ": 5.9, "effective_density_of_conduction_states_at_300_K_per_cm3": 3.6e+20, "conduction_bottom_at": "A", "distance_to_the_next_conduction_band_eV": 0.0, "hole_mass_mₑ": 4.4, "hole_masses_by_direction_mₑ": {"in the ab plane": 3.6, "along c": 8.3}, "hole_density_of_states_mass_mₑ": 4.5, "effective_density_of_valence_states_at_300_K_per_cm3": 2.4e+20, "valence_top_at": "Γ", "distance_to_the_next_valence_band_eV": 0.36}, "structure": {"cell": {"a": 3.848, "c": 12.935}, "sites": [["Pr", "1a", 0, 0, 0], ["Tb", "1b", 0, 0, 0.5], ["H", "1c", "1/3", "2/3", 0], ["H", "1f", "2/3", "1/3", 0.5], ["Cl", "2h", "1/3", "2/3", 0.3672], ["Cl", "2i", "2/3", "1/3", 0.1414]], "relaxed_in": "r²SCAN+rVV10", "starting_structure": "a calculated one from the Open Quantum Materials Database"}, "ground_state": {"method": "r²SCAN+rVV10", "program": "our DFT code", "energy_above_hull_meV_per_atom": 15, "magnetic_order_without_4f_moments": "none"}, "notes_on_the_results": {"notes": ["The conduction band comes within 0.02 eV of its bottom at Γ too.", "Electrons, whose edge lies at A: 2.11 mₑ in the ab plane and 51 along c, with a harmonic mean of 3.10. Their band comes within 0.02 eV of that edge at Γ, where the gap counts as direct. Their density-of-states mass, with all bands and valleys, is 5.92 mₑ. Two bands meet at the edge, to within 5 meV."], "on_the_method": {"known_error": "We have no test on bands as narrow as its electrons' and holes', whose masses depend strongly on the functional, and whose real carriers often hop as small polarons."}}, "run_times": {"this_property": ["Our DFT code, r²SCAN+rVV10 single point with band energies, 2 runs (8 atoms, 72 k-points): 13 s (bands at 90 k-points) and 23 s (bands at 48 k-points) on 4 vCPUs (Intel Xeon).", "Our DFT code, r²SCAN+rVV10 single point with band energies, 2 runs (8 atoms, 72 k-points, bands at 320 k-points): 6 s each on 16 vCPUs (AMD EPYC).", "BoltzTraP2, band interpolation and Boltzmann transport (8 atoms, 8 bands, 114 irreducible k-points): 5 s on 4 vCPUs (AMD EPYC).", "Together these used 5.9 vCPU-minutes."]}}